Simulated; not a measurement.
{"material": "amorphous SiO₂/largely crystalline HfO₂ with an oxide layer of 50% Ge and 50% Li, at 3.6×10¹⁴ cations/cm²", "family": "thinner and thicker dipole layers between amorphous silica and largely crystalline hafnia", "design": {"dopant": "Li", "codopant": "Ge", "share": 50, "cations": 4}, "added_cations_1e14_per_cm2": {"Ge": 1.81, "Li": 1.81}, "method": "Learned potentials made this structure. NEP89 quenched the two films, and PET-MAD relaxed them, and then, with every mass set to 25 u, melted the middle of the stack at 5000 K, held it at 3200 K for 4.5 ps, cooled it to 1400 K in 9 ps and then to 100 K, and relaxed it. r²SCAN at 500 eV (PAW, Γ point, dipole correction) then relaxed it for up to 12 steps, towards 0.12 eV/Å. Atoms tagged 0 stayed where the potentials put them, and those tagged 2 moved as one body. The undoped stacks' and crystalline oxides' values were calculated beforehand in the DFT code, with the same PAW files. A threshold shift is the vacuum step of a blank, which is the same stack with a layer of HfO₂, less this stack's. The blank's layer has as many cations as this one. What HSE06 adds to the blank is taken from a blank with eight. No cell was tested for whether bonds still join the silica to the hafnia.", "check_against_measurements": "At this dose the method failed its check. With La, Al and Y, mean shifts from the blank were 0.165 V off, where predicting no shift gives 0.166, though the three came out in the measured order. From the stack with no layer, which wasn't the check's zero, they were 0.05 V off. The measured values were interpolated or scaled from other doses, and the other elements and quantities are unchecked at this one. No measured shift was compared for Ge. No measured shift was compared for Li.", "limits": "There is no silicon channel, gate metal or fixed charge, and the layer was put at the interface by hand. The potentials have no explicit long-range electrostatics. PET-MAD's energies favour large dipoles more than r²SCAN's do, so it probably exaggerates differences between layers. The slab's free faces can set its gap. The melt's height is fixed by an assumed volume for each oxide, which the added thickness mostly repeats.", "note": "This is one small glass. Its step scatters from glass to glass by 0.6 to 1.2 V, depending on the layer, so only the mean of many is a prediction. A state's shares are as the DFT code divides it among the atoms, and another division would give other shares.", "zero_of_the_shifts": "The blank only adds HfO₂ to HfO₂, which should shift nothing, yet its vacuum step lies 0.21 ± 0.05 V from that of the stack with no layer, for an unknown cause. So the zero of these shifts is unsure by about that much, and those from the blank were mostly more negative than the measured ones.", "threshold_shift_of_all_cells_V": {"mean": -0.476, "standard_error": 0.076, "cells": 126, "mean_from_the_stack_with_no_layer": -0.257}, "r2SCAN": {"vacuum_step_hafnia_less_silica_eV": -0.614, "slab_gap_eV": 4.462, "highest_filled_state_shares": {"O": 0.95, "Si": 0.0, "Hf": 0.05, "Li": 0.0, "Ge": 0.0}, "lowest_empty_state_shares": {"O": 0.57, "Si": 0.1, "Hf": 0.23, "Li": 0.01, "Ge": 0.08}, "threshold_shift_V": -0.741, "largest_force_left_eV_per_angstrom": 0.103, "dopants": {"Ge": {"effective_coordination_number": 3.97, "oxygen_bond_angstrom": 1.758, "share_of_its_oxygens_on_Si": 0.43, "share_of_its_oxygens_on_Hf": 0.43}, "Li": {"effective_coordination_number": 3.06, "oxygen_bond_angstrom": 1.971, "share_of_its_oxygens_on_Si": 0.5, "share_of_its_oxygens_on_Hf": 0.67}}, "Si_O_Si_bridges": 43, "oxygens_on_one_Si": 10, "O_O_bonds": 0}, "structure_from_the_learned_potentials": {"cell_angstrom": [10.5, 10.5, 28.0], "elements": "O O O O O O Si Si O Si Si O Si Si O O O Si O O O O O Si O Si O O O O O O Si O O Si Si Si O Si O O O O Si O O O Si O O Si Si Si O Si O O O Si O Si O O O Si O O O Si O O O Hf O Hf O O Hf O O O O O Hf Hf O O O O O O Hf O Hf O O O O Hf O O O O O O Hf Hf Hf Hf O O Hf O O O Hf Hf O O O Hf O O O Hf Hf Hf O Hf O O O Hf Hf O O Hf O O O O O Hf Li O Ge O O O O Li Ge", "tags": "010010110101110000001111100001100101110110010101000011100010001111111111211221122212122212112112111122211112121122222122212122222121121112112111111111111", "positions_angstrom": [[6.141, 8.973, 7.639], [0.812, 6.001, 12.078], [9.391, 1.949, 9.399], [10.166, 5.298, 6.593], [1.063, 7.728, 10.139], [6.963, 2.756, 8.752], [8.342, 3.204, 9.48], [1.673, 5.444, 15.078], [1.742, 6.793, 5.821], [4.378, 8.818, 10.86], [8.683, 5.002, 7.199], [9.001, 0.239, 11.507], [8.607, 3.781, 12.465], [6.259, 3.015, 14.209], [5.403, 3.307, 6.794], [3.148, 7.397, 7.998], [1.824, 9.548, 8.322], [3.17, 6.574, 6.593], [3.683, 3.306, 8.772], [4.172, 9.455, 9.388], [3.132, 6.06, 15.039], [7.679, 2.888, 13.395], [9.171, 6.865, 10.861], [3.38, 3.33, 10.403], [4.328, 7.175, 10.62], [0.199, 6.823, 6.343], [8.494, 9.266, 6.915], [4.538, 7.1, 5.865], [6.724, 8.22, 5.344], [3.384, 1.753, 10.87], [10.204, 3.536, 12.398], [7.877, 6.436, 6.978], [0.592, 8.653, 8.909], [1.971, 3.859, 11.088], [10.077, 9.801, 9.393], [9.034, 0.407, 9.882], [0.158, 7.296, 11.39], [6.247, 8.545, 13.082], [7.638, 0.006, 9.153], [7.898, 6.542, 11.793], [5.415, 1.641, 13.883], [3.407, 5.007, 6.845], [8.854, 4.558, 8.773], [1.628, 4.829, 16.686], [5.357, 8.448, 6.282], [8.402, 5.387, 12.903], [4.016, 9.436, 6.624], [2.647, 1.344, 13.342], [8.147, 7.855, 6.133], [7.968, 3.675, 6.514], [6.979, 1.038, 6.806], [7.304, 10.127, 7.627], [2.63, 0.664, 11.849], [5.16, 5.792, 10.278], [7.678, 7.806, 12.782], [4.506, 4.257, 7.76], [0.11, 7.644, 7.745], [5.345, 5.358, 8.674], [5.767, 9.164, 11.649], [3.329, 9.028, 8.073], [9.567, 7.525, 5.365], [6.842, 2.643, 7.142], [8.012, 3.594, 10.992], [1.03, 0.472, 11.647], [6.798, 5.353, 18.965], [10.288, 10.209, 12.396], [4.454, 4.466, 10.939], [5.342, 4.296, 13.925], [6.637, 6.067, 10.927], [1.079, 4.427, 12.314], [0.004, 8.585, 12.343], [3.27, 9.665, 11.739], [10.369, 3.529, 22.654], [5.09, 6.044, 14.921], [10.497, 7.624, 18.405], [10.367, 10.219, 21.129], [5.118, 9.101, 20.842], [8.683, 0.31, 16.64], [5.206, 6.852, 18.426], [5.117, 6.379, 20.642], [5.118, 3.85, 20.832], [6.865, 3.53, 22.652], [3.434, 10.268, 19.013], [8.617, 9.104, 20.836], [4.998, 1.023, 18.526], [6.867, 4.968, 21.122], [10.37, 6.335, 22.594], [10.365, 1.086, 22.606], [8.739, 5.571, 17.231], [1.616, 9.1, 20.837], [0.068, 5.038, 19.013], [3.16, 4.943, 18.972], [1.616, 7.627, 22.226], [1.176, 10.114, 16.701], [3.557, 3.725, 17.409], [8.618, 3.854, 20.84], [10.134, 0.01, 13.97], [8.359, 3.028, 17.98], [3.053, 2.074, 18.315], [6.896, 4.267, 17.177], [5.125, 1.128, 20.645], [8.617, 6.382, 20.64], [3.364, 8.775, 22.656], [6.908, 0.365, 19.014], [3.319, 7.51, 18.453], [1.672, 4.288, 13.845], [8.736, 1.095, 18.488], [1.617, 2.38, 22.231], [8.613, 6.978, 18.648], [5.117, 7.628, 22.229], [0.295, 2.106, 17.838], [6.431, 9.515, 14.382], [10.369, 4.966, 21.123], [3.368, 6.333, 22.598], [1.622, 6.377, 20.64], [10.366, 8.777, 22.653], [3.367, 10.214, 21.128], [8.994, 6.053, 15.189], [6.866, 6.336, 22.597], [6.868, 8.778, 22.655], [8.618, 1.134, 20.645], [1.602, 0.593, 18.376], [1.619, 3.847, 20.836], [9.015, 7.94, 15.878], [3.368, 3.527, 22.653], [3.368, 4.965, 21.123], [8.616, 7.632, 22.224], [5.119, 2.382, 22.227], [3.37, 1.085, 22.597], [9.999, 9.652, 15.786], [1.613, 1.127, 20.648], [0.493, 6.491, 14.88], [6.738, 2.831, 15.736], [6.868, 10.22, 21.13], [10.157, 3.908, 17.376], [5.537, 0.23, 16.732], [7.031, 5.591, 15.474], [8.618, 2.381, 22.231], [5.207, 7.398, 13.496], [5.394, 2.951, 17.979], [6.872, 1.087, 22.605], [4.988, 5.281, 16.986], [3.24, 2.52, 15.656], [1.647, 6.488, 18.582], [1.517, 2.482, 14.515], [3.742, 10.036, 14.947], [5.195, 9.369, 15.701], [5.176, 7.764, 16.335], [9.757, 4.164, 15.443], [10.284, 10.402, 19.074], [6.895, 7.931, 18.516], [7.098, 0.918, 15.746], [3.87, 1.265, 14.621]]}, "structure_after_r2SCAN": {"cell_angstrom": [10.5, 10.5, 28.0], "elements": "O O O O O O Si Si O Si Si O Si Si O O O Si O O O O O Si O Si O O O O O O Si O O Si Si Si O Si O O O O Si O O O Si O O Si Si Si O Si O O O Si O Si O O O Si O O O Si O O O Hf O Hf O O Hf O O O O O Hf Hf O O O O O O Hf O Hf O O O O Hf O O O O O O Hf Hf Hf Hf O O Hf O O O Hf Hf O O O Hf O O O Hf Hf Hf O Hf O O O Hf Hf O O Hf O O O O O Hf Li O Ge O O O O Li Ge", "tags": "010010110101110000001111100001100101110110010101000011100010001111111111211221122212122212112112111122211112121122222122212122222121121112112111111111111", "positions_angstrom": [[6.141, 8.973, 7.639], [0.858, 5.978, 12.069], [9.391, 1.949, 9.399], [10.166, 5.298, 6.593], [1.085, 7.716, 10.119], [6.963, 2.756, 8.752], [8.342, 3.2, 9.477], [1.757, 5.334, 15.05], [1.742, 6.793, 5.821], [4.4, 8.793, 10.85], [8.683, 5.002, 7.199], [9.018, 0.221, 11.507], [8.634, 3.745, 12.442], [6.296, 2.927, 14.138], [5.403, 3.307, 6.794], [3.148, 7.397, 7.998], [1.824, 9.548, 8.322], [3.17, 6.574, 6.593], [3.683, 3.306, 8.772], [4.172, 9.455, 9.388], [3.222, 5.926, 14.981], [7.74, 2.814, 13.362], [9.216, 6.802, 10.828], [3.406, 3.305, 10.4], [4.348, 7.153, 10.609], [0.199, 6.823, 6.343], [8.494, 9.266, 6.915], [4.538, 7.1, 5.865], [6.724, 8.22, 5.344], [3.406, 1.727, 10.856], [10.228, 3.52, 12.331], [7.877, 6.436, 6.978], [0.592, 8.653, 8.909], [1.991, 3.842, 11.043], [10.077, 9.801, 9.393], [9.036, 0.405, 9.887], [0.19, 7.26, 11.37], [6.296, 8.502, 13.039], [7.638, 0.006, 9.153], [7.935, 6.501, 11.759], [5.438, 1.576, 13.762], [3.407, 5.007, 6.845], [8.854, 4.558, 8.773], [1.725, 4.683, 16.632], [5.357, 8.448, 6.282], [8.426, 5.348, 12.876], [4.016, 9.436, 6.624], [2.668, 1.278, 13.316], [8.147, 7.855, 6.133], [7.968, 3.675, 6.514], [6.979, 1.038, 6.806], [7.304, 10.127, 7.627], [2.65, 0.624, 11.822], [5.179, 5.768, 10.283], [7.729, 7.788, 12.712], [4.506, 4.257, 7.76], [0.11, 7.644, 7.745], [5.345, 5.358, 8.674], [5.794, 9.138, 11.621], [3.329, 9.028, 8.073], [9.567, 7.525, 5.365], [6.842, 2.643, 7.142], [8.0, 3.579, 10.982], [1.055, 0.427, 11.594], [6.89, 5.217, 18.909], [10.319, 10.178, 12.37], [4.487, 4.433, 10.938], [5.417, 4.233, 13.848], [6.667, 6.04, 10.896], [1.109, 4.397, 12.28], [0.019, 8.551, 12.316], [3.293, 9.627, 11.733], [10.455, 3.38, 22.604], [5.178, 5.966, 14.88], [10.566, 7.474, 18.384], [10.453, 10.07, 21.078], [5.203, 8.952, 20.791], [8.768, 0.206, 16.584], [5.272, 6.703, 18.4], [5.202, 6.23, 20.592], [5.204, 3.7, 20.782], [6.951, 3.381, 22.601], [3.523, 10.146, 18.956], [8.703, 8.955, 20.785], [5.083, 0.906, 18.482], [6.953, 4.819, 21.072], [10.456, 6.186, 22.543], [10.451, 0.937, 22.555], [8.834, 5.445, 17.181], [1.702, 8.95, 20.786], [0.155, 4.882, 18.962], [3.263, 4.822, 18.93], [1.702, 7.478, 22.175], [1.252, 9.994, 16.644], [3.644, 3.604, 17.369], [8.704, 3.705, 20.789], [10.196, -0.021, 13.942], [8.436, 2.895, 17.911], [3.137, 1.95, 18.255], [6.972, 4.131, 17.12], [5.211, 0.979, 20.594], [8.703, 6.233, 20.589], [3.45, 8.626, 22.605], [6.995, 0.228, 18.956], [3.39, 7.376, 18.411], [1.718, 4.209, 13.791], [8.82, 0.962, 18.44], [1.703, 2.231, 22.18], [8.673, 6.832, 18.612], [5.202, 7.479, 22.178], [0.376, 1.972, 17.79], [6.493, 9.459, 14.343], [10.455, 4.817, 21.072], [3.454, 6.184, 22.547], [1.708, 6.227, 20.589], [10.451, 8.628, 22.602], [3.453, 10.064, 21.077], [9.076, 5.959, 15.177], [6.952, 6.187, 22.546], [6.953, 8.628, 22.604], [8.704, 0.985, 20.594], [1.684, 0.462, 18.327], [1.705, 3.698, 20.785], [9.08, 7.852, 15.828], [3.454, 3.378, 22.602], [3.454, 4.816, 21.072], [8.702, 7.483, 22.174], [5.205, 2.233, 22.176], [3.456, 0.936, 22.546], [10.079, 9.554, 15.728], [1.699, 0.978, 20.597], [0.581, 6.394, 14.893], [6.744, 2.71, 15.669], [6.953, 10.07, 21.079], [10.236, 3.766, 17.324], [5.604, 0.143, 16.675], [7.11, 5.474, 15.434], [8.704, 2.232, 22.181], [5.28, 7.335, 13.455], [5.479, 2.84, 17.944], [6.958, 0.938, 22.554], [5.07, 5.168, 16.926], [3.311, 2.448, 15.591], [1.717, 6.361, 18.542], [1.558, 2.418, 14.482], [3.808, 9.957, 14.888], [5.251, 9.281, 15.651], [5.248, 7.675, 16.282], [9.845, 4.052, 15.388], [10.366, 10.268, 19.023], [6.957, 7.786, 18.487], [7.189, 0.81, 15.687], [3.927, 1.185, 14.561]]}, "run_times": ["melt and quench of 2 cells with the learned potential PET-MAD, 64 runs (153 atoms): 1,897 to 5,195 s each on 4 vCPUs (AMD EPYC, Intel Xeon).", "r²SCAN relaxation, 127 runs (153 atoms): 91 to 842 s each on 16 vCPUs (AMD EPYC, Intel Xeon).", "HSE06 single point, 4 runs (153 atoms): 380 to 517 s each on 16 vCPUs (AMD EPYC)."]}